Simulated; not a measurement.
{"formula": "BaPb2(CO3)2F2", "space_group": "R-3m", "property": "lattice thermal conductivity", "of": {"temperature_K": 300}, "method": {"name": "the phonons' Boltzmann equation with three-phonon, four-phonon and isotope scattering, and wave-like tunnelling between branches, on forces from r²SCAN+rVV10", "program": "The DFT code, phono3py 4.13 and FourPhonon 1.3, with our own scripts for the force constants", "known_error": "In our tests near 300 K, some in PBEsol, crystals that were too anharmonic for this method or had imaginary modes came out at 0.3 to 4 times the measured value."}, "notes": ["Wavevectors q are in the reciprocal axes of the conventional cell.", "The vibrations are calculated without spin–orbit coupling, which can shift them with such heavy atoms.", "The remaining notes are on the crystal's structure and ground state.", "The gap in r²SCAN+rVV10 is typically 20 to 30% too narrow, by our tests.", "With spin–orbit coupling a gap in r²SCAN+rVV10 is usually too narrow, so it needn't be nearer the real one than the gap without."], "caution": "Some of these results are doubtful; see the notes after them.", "structure": {"cell": {"a": 5.149, "c": 23.158}, "sites": [["Ba", "3a", 0, 0, 0], ["Pb", "6c", 0, 0, 0.2149], ["C", "6c", 0, 0, 0.4299], ["O", "18h", 0.1442, 0.8558, 0.5691], ["F", "6c", 0, 0, 0.3106]], "relaxed_in": "r²SCAN+rVV10", "starting_structure": "a measured one from the Crystallography Open Database"}, "values": {"conductivity_W_per_m_K": null}, "ground_state": {"method": "r²SCAN+rVV10", "program": "dft", "energy_above_hull_meV_per_atom": 0, "magnetic_order": "none"}, "notes_on_the_results": {"notes": ["The conductivity isn't settled, since the calculation gives its phonons a mean width of 9.8% of their frequencies, which is too wide for the method, whose limit is 8%. That width may be the method's error, since the crystal has stiff bonds, with phonons up to 1507 cm⁻¹, and where such bonds swing, as in a molecular ion, this method can overstate four-phonon scattering. Without four-phonon scattering, whose calculated rates are unsure once they are so high, the mean width would be 5.9%. The fitted force constants give no imaginary phonon.", "Much of the heat would pass by tunnelling between modes, which this method overestimates in a crystal of weakly bound layers, chains or molecules. The solution itself came to 1.04 W/(m K), as a mean over directions. That and the figures below may be far off, and count as no values. In our tests, crystals that were too anharmonic mostly came out at 0.4 to 0.9 times their measured conductivities, but CuI at 4 times. The force constants were fitted to the forces in 88 randomly displaced supercells, with Born charges found by perturbation theory with r²SCAN.", "By direction, the solution came to 1.14 W/(m K) in the plane of a and b, and 0.84 along c. The lowest isn't settled, since much of it is tunnelling between modes, which this method overestimates across weakly bound layers or chains.", "The heat capacity is 2.20 MJ/(m³ K). In displacements as large as classical thermal motion's, the cubic forces are 14% of the harmonic ones. The strongest bonds set that figure, which says little of a loosely held atom. Over all the modes, most of which carry little heat, the phonons' widths are on average 9.8% of their frequencies, and would be 5.9% without four-phonon scattering. Four-phonon collisions make 31% of the scattering of those that carry the heat.", "Half of the heat is carried by phonons below 38 cm⁻¹, and nine tenths below 362, in a spectrum that reaches 1507 and whose widest gap runs from 1088 to 1415. Half is carried by free paths of over 8.7 nm, in modes that hold 0.78% of the heat capacity. Half is carried by phonons that are faster than 1.8 km/s, and half by those that live longer than 4.6 ps. These medians follow whichever modes still carry the heat, so more scattering can raise them.", "By frequency, in steps of 100 cm⁻¹ from zero, the shares of the heat are 74, 7, 8, 4, 0, 0 and 3%, with 4% above 700. By branch, counted from the lowest at each wavevector, the first 6 carry 16, 24, 22, 3, 2 and 3%, and the other 33 together 30%.", "These are the 8 modes with the largest shares of the heat on this mesh of 729 wavevectors, each with its number of equivalent wavevectors, its frequency, speed and lifetime, and their joint share: branch 3 at q = (0, 0, 1/3), ×2, 15 cm⁻¹, 3.0 km/s, 58 ps, 5.1%; branch 1 at q = (1/9, 0, 0), ×6, 16 cm⁻¹, 2.0 km/s, 18 ps, 4.2%; branch 3 at q = (1/9, 0, 0), ×6, 36 cm⁻¹, 4.0 km/s, 4.6 ps, 4.1%; branch 3 at q = (0, 1/9, 1/3), ×6, 39 cm⁻¹, 3.9 km/s, 6.1 ps, 4.0%; branch 2 at q = (1/9, 0, 1/3), ×6, 20 cm⁻¹, 2.1 km/s, 20 ps, 3.8%; branch 2 at q = (0, 0, 1/3), ×2, 9 cm⁻¹, 1.8 km/s, 98 ps, 2.9%; branch 1 at q = (0, 0, 1/3), ×2, 9 cm⁻¹, 1.8 km/s, 98 ps, 2.9%; branch 3 at q = (1/9, 0, 1/3), ×6, 37 cm⁻¹, 3.7 km/s, 4.8 ps, 2.9%. The modes nearest Γ also stand for the longer waves that the mesh misses, so their shares, and those of the lowest frequencies, depend on the mesh. The four-phonon rates are sampled at random, so the lifetime and share of a mode that is scattered mostly that way can be far off.", "It would be 39% higher without four-phonon scattering, 2% higher with one isotope of each element, and the same by relaxation times. Tunnelling between modes gives 29% of it, or 0.30 W/(m K), which is left out of the shares of the heat above. Our own correction for the longest sound waves, which phono3py's mesh samples poorly, gives 8% of the conductivity. In grains of 100 nm, whose walls scatter every phonon, it is 0.91 W/(m K), or 88% as much. That includes 0.30 W/(m K) of tunnelling, which was calculated again with the walls' scattering added to the modes' widths. Of the heat in those grains, tunnelling aside, half is carried below 44 cm⁻¹ and nine tenths below 369, and the lowest three branches carry 55%. Tunnelling isn't calculated again for the mean values without four-phonon scattering and with one isotope of each element, but is held at 0.30 W/(m K).", "By the fitted force constants, the lowest optical mode at Γ is 60 cm⁻¹, moving the atoms mostly perpendicular to c, with 88% of its kinetic energy on Pb; and the lowest mode of the waves that double the cell, at q = (0, 0, 3/2), is 34 cm⁻¹, moving the atoms mostly perpendicular to c, with 43% of its kinetic energy on Pb, 37% on Ba and 13% on O. Under 40 cm⁻¹ the fit can be off by tens of cm⁻¹, and can hide a weak instability. A mode can be low because its atoms are heavy, so these shares needn't show which atom is held most loosely.", "At 300 K its phonons are strongly damped. Heat then also shifts their frequencies, which is left out, and can change the value by a third or more. The widths and the four-phonon share may be too high, and the conductivity too low, since the crystal has stiff bonds, with phonons up to 1507 cm⁻¹, and where such bonds swing, as in a molecular ion, this method can overstate four-phonon scattering.", "A separate calculation of its harmonic spectrum, by frozen waves, found no imaginary mode at its own wavevectors."]}, "run_times": {"this_property": ["Drawing of randomly displaced supercells: 2 s on 4 vCPUs (AMD EPYC).", "r²SCAN+rVV10 single point, 12 runs (39 atoms): from 16 s (6 k-points) to 22 s (2×2×2 k-mesh) on 4 vCPUs (AMD EPYC), summing to 4.0 min.", "r²SCAN+rVV10 single point, 80 runs: from 7 s (52 atoms, 6 k-points) to 26 s (65 atoms, 6 k-points) on 16 vCPUs, summing to 14 min.", "r²SCAN DFPT permittivity and Born charges with their ground state (13 atoms, 49 k-points, further k-points of its own for the field's response): 9 s on 16 vCPUs (AMD EPYC).", "phono3py and FourPhonon, phonon Boltzmann transport with three-phonon scattering and randomly sampled four-phonon processes, after a fit of force constants to given forces (13 atoms, 729 three-phonon q-points): 4.4 min on 16 vCPUs (AMD EPYC).", "Together these used 5.2 vCPU-hours."]}}